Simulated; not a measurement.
{"formula": "Ba2BN2F", "space_group": "Pnma", "property": "point defect", "of": {"defect": "interstitial H"}, "method": {"name": "r²SCAN supercell at one k-point, searched from several starting structures in PBEsol, relaxed in VASP, given its energies by single points in our DFT code, corrected for its size, and set against HSE06's band edges", "program": "VASP 6.6.1 for the supercells' structures, with our DFT code for their energies, our DFT code for the band edges and the permittivity, and pydefect 0.10.1 for the correction", "known_error": "Hydrogen's levels were 0.07 eV from measured ones on average in eight semiconductors, though in wide gaps it came out deep where a shallow state is also seen; formation energies were 0.5 eV off for Schottky and Frenkel pairs, nearly all in halides, and a like calculation of neutral oxygen vacancies was 0.8 eV off. All those tests but the oxygen vacancies' had VASP's energies for the supercells, and not our DFT code's. The cells weren't relaxed again in our DFT code, which would usually change the energies only slightly."}, "notes": ["Charges from +1 to −1 were calculated, in a supercell of 72 atoms whose images lie 10.5 Å apart. There, at one mean-value k-point, away from Γ, VASP relaxed eleven defect structures with PBEsol, and then, with r²SCAN, the best at each charge that the defect held. A relaxation stops, often at its first step in the second functional, once it is predicted to gain under 4 meV more in the first or 8 meV in the second, and that gain is counted. One that runs out of steps may have up to 50 meV left. The size correction (after Kumagai and Oba) uses a static permittivity of 12.8 to 13.0 by axis.", "Only its likeliest places were calculated, so a lower one may have been missed. Only the nearest neighbours are listed, so longer bonds may be left out. HSE06 often makes so wide a gap too narrow, by a few tenths of an eV or, in the widest, by over 2 eV, so levels may lie further from one edge or both than is given, and one just inside the true gap may be missed. The edges' error also passes into the formation energies of charged states, and of those with a shallow or localised carrier.", "The remaining notes are on the crystal's structure and ground state.", "The gap in r²SCAN is typically 20 to 30% too narrow, by our tests."], "structure": {"cell": {"a": 10.607, "b": 4.192, "c": 10.536}, "sites": [["Ba", "4c", 0.0287, 0.25, 0.1654], ["Ba", "4c", 0.1777, 0.25, 0.5144], ["B", "4c", 0.2226, 0.25, 0.8299], ["N", "4c", 0.1422, 0.25, 0.9293], ["N", "4c", 0.3111, 0.25, 0.7397], ["F", "4c", 0.4495, 0.25, 0.0949]], "relaxed_in": "r²SCAN", "starting_structure": "a guess, made by putting other elements into another crystal's structure, and relaxing or resizing it with learned potentials"}, "values": {"host_band_gap_eV": 3.69, "stable_charges": [1, -1], "transition_levels": [{"charges": "+1/-1", "above_valence_band_eV": 2.23, "below_conduction_band_eV": 1.46}], "formation_energy_with_fermi_level_at_valence_band_top_eV": {"+1": -0.93, "0": 2.01, "-1": 3.54}, "formation_energy_with_fermi_level_in_mid_gap_eV": 0.91, "growth_for_these_energies": {"favours_the_defect": "most", "chemical_potentials_from_elements_at_0_K_eV": {"H": -0.71}, "in_equilibrium_with": ["H₂ gas at 1000 K and 1 bar"]}}, "ground_state": {"method": "r²SCAN", "program": "our DFT code", "energy_above_hull_meV_per_atom": 0, "magnetic_order": "none"}, "notes_on_the_results": {"notes": ["Aligned by the mean electrostatic potential, HSE06's valence-band top lies 0.48 eV below r²SCAN's, and its conduction-band bottom 0.32 eV above r²SCAN's, whose gap is 2.89 eV with the supercell's settings. Unless it is said below, a deep level stays put while those edges move, so its depth changes by that edge's shift.", "The formation energies and levels are from single points in our DFT code with r²SCAN, at the same k-point, on the structures that VASP relaxed: the perfect cell's and the defect's at charges of +1, 0 and −1. The elements' energies are our DFT code's too, as the chemical potentials are. The structures, the spins and the orbitals that decide which states count are VASP's. So are r²SCAN's own gap and band edges above.", "The level (+1/−1) takes more than one electron at once (negative U), and there the charge 0 lies 0.71 eV higher.", "At a charge of +1, it has 1 N at 1.03 Å, and one N atom has moved 0.7 Å towards it. At a charge of −1, it has 1 B at 1.35 Å.", "H₂ is taken as no richer than at 1000 K and 1 bar, and all else is at 0 K. Steam and hydrogen's other gaseous compounds are counted only as solids at 0 K, so in a crystal that hydrogen reduces easily the true formation energy is higher. With the Fermi level less than 0.93 eV above the valence-band top, or less than 0.15 eV below the conduction-band bottom, its energy is below zero, so it would form until it had pushed the Fermi level back."]}, "run_times": {"this_property": ["Our DFT code, r²SCAN single point (24 atoms, 24 k-points): 17 s on 4 vCPUs (AMD EPYC).", "Our DFT code, HSE06 single point with band energies (24 atoms, 32 k-points, bands at 1 k-point): 1.7 min on 32 vCPUs (AMD EPYC).", "Our DFT code, r²SCAN single point with band energies (24 atoms, 63 k-points, bands at 4 k-points): 26 s on 4 vCPUs (AMD EPYC).", "Our DFT code, r²SCAN DFPT Γ-point phonons, permittivity and Born charges with their ground state (24 atoms, 32 k-points, further k-points of its own for the field's response): 66 s on 16 vCPUs (AMD EPYC).", "pydefect, finite-size charge corrections, 13 runs: 1 to 3 s each on 4 vCPUs, summing to 26 s.", "Our DFT code, r²SCAN single point, 4 runs (1 k-point): from 23 s (73 atoms, charged cell) to 93 s (72 atoms) on 4 vCPUs (Intel Xeon), summing to 3.4 min.", "Its runs, timed or not, include those on the perfect crystal, and any on an element, but not those behind its hull of competing phases."]}}